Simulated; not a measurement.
{"formula": "CrF3", "space_group": "R-3c", "property": "magnetic ground state among collinear orders", "method": {"name": "r²SCAN+U (U = 1 eV on Cr)", "program": "dft", "known_error": "On oxides and halides with a U in our tests, it told rightly whether a magnet has a net moment or is an antiferromagnet in 158 of 184, missed measured ordered moments by 0.3 μB on average, and gave an order to 10 of 11 that really have none."}, "notes": ["The moments are spins alone, and a site's is that within a sphere whose radius is about 0.4 of its atom's shortest bond.", "In our tests on five chlorides and bromides, the gap in r²SCAN with a U was up to 1.5 eV too narrow. We have tested no fluoride, whose gap may be several eV too narrow."], "caution": "Some of these results are doubtful; see the notes after them.", "structure": {"cell": {"a": 4.918, "c": 13.295}, "sites": [["Cr", "6b", 0, 0, 0], ["F", "18e", 0.3688, 0, 0.25]], "relaxed_in": "r²SCAN+U (U = 1 eV on Cr)", "starting_structure": "a measured one from the Crystallography Open Database"}, "values": {"magnetic_order": "antiferromagnetic", "kind_of_order_is_decided_in_this_method": true, "net_moment_μB_per_formula_unit": 0.0, "site_moments_μB": {"Cr": [2.4, -2.4]}, "list_of_orders": [{"order": "the ground state's order (spins opposed in all of the Cr–Cr pairs at 3.60 Å and none at 4.92 Å)", "energy_meV_per_magnetic_atom": -7.2}, {"order": "spins opposed in 2/3 of the Cr–Cr pairs at 3.60 Å and 2/3 at 4.92 Å", "energy_meV_per_magnetic_atom": -4.5}, {"order": "spins opposed in half of the Cr–Cr pairs at 3.60 Å and none at 4.92 Å", "energy_meV_per_magnetic_atom": -3.0}, {"order": "spins opposed in half of the Cr–Cr pairs at 3.60 Å and 2/3 at 4.92 Å", "energy_meV_per_magnetic_atom": -2.9}, {"order": "parallel spins", "energy_meV_per_magnetic_atom": 0}]}, "measured": ["The measured magnetic order is antiferromagnetic, in a G-type pattern, by neutron diffraction (Wollan et al., Physical Review, 1958).", "A real order can be non-collinear, or repeat over a longer distance than any of the few arrangements that are calculated."], "ground_state": {"method": "r²SCAN+U", "program": "dft", "energy_above_hull_meV_per_atom": 0}, "notes_on_the_results": {"notes": ["By their coarse meshes of k-points, the list's energies can be several meV off.", "Spins are opposed in all of the Cr–Cr pairs at 3.60 Å and in none at 4.92 Å. The spins form alternating (001) layers, 2.2 Å apart. The pairs that F bridges at over 140° are Cr–F–Cr at 3.60 Å (141°), all opposed.", "This is the lowest state found from seven collinear starts. The list's distances and energies, per Cr, are from rougher runs with fewer k-points, on the structure relaxed from parallel spins. With the full k-points, and relaxed only where that promised a gain, this state lies 7.1 meV per Cr below parallel spins. In rougher runs, whose k-points may differ, another magnetic order has nearly the lowest one's energy, and a gap in r²SCAN+U that is about 0.5 eV narrower. The list leaves out further states, from −2.1 up."]}}